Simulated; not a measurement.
{"formula": "Sr2HfSnO6", "space_group": "P2_1/c", "property": "elastic stiffness", "method": {"name": "r²SCAN, from the stresses under strains of about 1% with the atoms relaxed, at 0 K", "program": "dft", "known_error": "In our tests of r²SCAN on semiconductors and insulators without moments, the bulk modulus was typically 6% from the measured one (167 crystals), and the shear modulus 4%, mostly too high (57)."}, "notes": ["The constants are the independent ones, in Voigt's notation, with x along a and y in the plane of a and b.", "The first three moduli are a polycrystal's, as Hill's means of Reuss's and Voigt's bounds, and they give the sound speeds and the Debye temperature. The hydrostatic bulk modulus is a single crystal's, in the limit of zero pressure. The minimum conductivity is Cahill's estimate of what vibrations alone would carry in the same solid fully disordered, at high temperature, and isn't the crystal's.", "An elastically stable crystal can still have unstable vibrations.", "The values leave out spin–orbit coupling.", "The remaining notes are on the crystal's structure and ground state.", "The gap in r²SCAN is typically 20 to 30% too narrow, by our tests."], "caution": "The crystal's structure or ground state is in some doubt; see the notes after the results.", "structure": {"cell": {"a": 5.745, "b": 5.762, "c": 9.949, "beta": 125.24}, "sites": [["Sr", "4e", 0.2556, 0.0246, 0.7504], ["Hf", "2a", 0, 0, 0], ["Sn", "2d", 0.5, 0, 0.5], ["O", "4e", 0.1854, 0.0128, 0.2508], ["O", "4e", 0.2549, 0.7189, 0.0346], ["O", "4e", 0.3156, 0.2202, 0.0341]], "relaxed_in": "r²SCAN", "starting_structure": "a calculated one from the Alexandria database"}, "values": {"bulk_modulus_GPa": 166, "shear_modulus_GPa": 91.7, "young_modulus_GPa": 232, "poisson_ratio": 0.27, "elastically_stable": true, "elastic_constants_GPa": {"C11": 281, "C12": 114, "C13": 111, "C22": 282, "C23": 95.3, "C33": 294, "C44": 96.9, "C55": 91.6, "C66": 91.6, "C15": -0.2, "C25": 0.3, "C35": 0.1, "C46": 0.8}, "density_g_per_cm3": 7.02, "hydrostatic_bulk_modulus_GPa": 166, "bulk_modulus_bounds_GPa": [166, 166], "shear_modulus_bounds_GPa": [91.5, 91.8], "universal_anisotropy_index": 0.02, "bulk_over_shear_modulus": 1.82, "young_moduli_along_x_y_z_GPa": [215, 226, 239], "linear_compressibilities_along_x_y_z_per_TPa": [1.92, 2.09, 2.0], "longitudinal_sound_speed_km_per_s": 6.41, "transverse_sound_speed_km_per_s": 3.61, "mean_sound_speed_km_per_s": 4.02, "debye_temperature_K": 503, "minimum_lattice_thermal_conductivity_W_per_m_K": 1.3}, "ground_state": {"method": "r²SCAN", "program": "dft", "energy_above_hull_meV_per_atom": 0, "magnetic_order": "none"}, "notes_on_the_results": {"notes": ["The remaining notes are on the crystal's structure and ground state.", "Learned potentials relaxed some other structures of this formula and put them higher, and DFT didn't calculate them, so one may still be lower."]}, "run_times": {"this_property": ["r²SCAN relaxation in a fixed cell for the elastic constants, 9 runs (20 atoms, 72 k-points): from 11 s (3 steps) to 26 s (5 steps) on 16 vCPUs, summing to 2.8 min."]}}